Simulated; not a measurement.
{"step": "cyclo[C(CHCH3)CH(O)CHCHCH]* → cyclo[C(CHCH2)CH(O)CHCHCH]* + H*", "face": "Rh(100)", "about": "Part of a network of reactions for the thermal atomic layer deposition of Rh on itself. The slab was cut from the crystal at rev-vdW-DF2's lattice (a = 3.811 Å), and is 7.6 Å thick, with its lowest 60% of atoms held. In rev-vdW-DF2 its surface energy is 14% above that of the lowest face that was tried, (111). In rev-vdW-DF2's tests of this slab with Cl, CO and an adatom, a finer k-mesh than the energies' moved an energy of adsorption by up to 0.01 eV (0.6%), a wider cell (where the site was the same) by 0.007 eV (0.4%), and more held layers by 0.02 eV (1.1%), where the percentages are of those energies' mean size.", "method": "Plane-wave PAW DFT in our DFT code. rev-vdW-DF2 made the structures and vibrations, from starts that learned potentials proposed, and r²SCAN+rVV10, optB88-vdW and RPBE are single points on those structures. optB88-vdW is close kin to rev-vdW-DF2, so their agreement shows little, and RPBE has no dispersion, so it binds large fragments too weakly. A star marks what is adsorbed. Each fragment is alone in its cell on a clean face, where a film that grows is crowded and rough. Energies are electronic, with no zero-point energy unless they say so. The slab is Rh80, with its lowest 48 atoms held, in a cell of 1.16 nm² by 25 Å, with a dipole correction. Its k-mesh is 2×2 shifted for structures and 3×3 for energies, which are extrapolated from a Gaussian smearing of 0.2 eV. Each energy had a search for lower electronic states. rev-vdW-DF2's also tested for a magnet, and the other methods have spin only where it found one. Wavenumbers are with the slab held still, so by the reduced mass the stretch of a bond to one of its atoms is too low, by up to about half where that atom is much the lighter. Reactants and products are each at their lowest found, and apart, from runs that aren't among those timed here. Atoms count as bonded within 1.22 times the sum of their covalent radii plus 0.1 Å, and hollows of different stacking aren't told apart.", "search": "The learned potential PET-MAD began 18 scans and 40 guesses with the bonds half made, and refined the lowest, which it also tried at 24 other places. Another learned potential climbed from 32 copies of the lowest tops. DFT tried 3 of the lowest paths, and a lower one may exist. Moves between sites and conformers are taken to be faster than the step. One calculator jumped between all these structures, which is the likely cause of any warning on its trajectory's energy.", "known_errors": ["Against 15 barriers of small molecules on Ru, Rh, Ir and NiAl, derived from measurements (three are those of functionals that match molecular beams, one of them RPBE), the mean absolute error was 0.41 eV (46% of the mean size) in rev-vdW-DF2, 0.50 (55%) in r²SCAN+rVV10, 0.35 (39%) in optB88-vdW and 0.16 (18%) in RPBE. On average rev-vdW-DF2 put the 7 from the gas 0.56 eV (77%) too low, the 5 splittings on the surface 0.29 eV (31%) too low and the 3 recombinations 0.28 eV (22%) too high. In rev-vdW-DF2, 29 differences between them of over 0.2 eV (0.87 on average) were 58% off, and 86% had the right sign. So rev-vdW-DF2 missed our pass mark (0.2 eV and 25%, with differences under 50% off and 85% right in sign). RPBE met it. Trends between faces are barely tested. No measured case had a halogen, a precursor or a large ligand, or was on Mo or a silicide.", "A random 162 steps were searched again on PET-MAD alone, about three times as hard and from another seed. In rev-vdW-DF2 its top was over 0.1 eV lower (about 14% of a typical barrier) in 24, and that much higher in 11. Only 10 of the lower ones were converged saddles that lead to the products, and those were at most 0.5 eV lower.", "As a test of the program alone, VASP made r²SCAN+rVV10 single points on the same structures for 1099 steps of smaller fragments without spin. Its barriers differed from our DFT code's by a mean 0.004 eV (0.6% of their mean size), and by at most 0.03."], "outcome": "The top is a saddle that was converged on DFT's forces, with a negative curvature along its mode. DFT relaxations from its two sides gave the structures before and after it. Those could stop at 0.05 eV/Å, so either may be a shelf and no true minimum.", "top_above_the_reactants_eV": {"rev-vdW-DF2": 0.37, "r²SCAN+rVV10": 0.28, "optB88-vdW": 0.48, "RPBE": 0.61, "range": "0.33 eV, 76% of their mean size (0.20 eV without RPBE)"}, "reaction_energy_eV": {"rev-vdW-DF2": -0.35, "r²SCAN+rVV10": -0.43, "optB88-vdW": -0.28, "RPBE": -0.16, "range": "0.27 eV, 89% of their mean size (0.15 eV without RPBE)", "signs": "agree"}, "rates": {"about": "By transition-state theory, at kT/h over the highest in free energy of the top and the two sides, with no tunnelling, diffusion or count of equivalent paths. Where two fragments meet, a constant is per site, and is to be multiplied by both coverages. The adsorbate's atoms vibrate harmonically on a rigid slab, with imaginary modes and those under 50 cm⁻¹ raised to that, which understates the entropy of what is loosely bound.", "°C": [200, 300, 400], "forward": {"rev-vdW-DF2_zero_point_change_to_the_top_eV": -0.15, "rev-vdW-DF2_prefactor_over_the_top_at_300_°C_per_s": "2.3e+12", "log10_rate_constant_per_s": {"rev-vdW-DF2": [10.0, 10.4, 10.8], "r²SCAN+rVV10": [10.9, 11.2, 11.4], "optB88-vdW": [8.8, 9.4, 9.9], "RPBE": [7.3, 8.3, 8.9], "range": [3.6, 2.9, 2.5], "range_without_RPBE": [2.1, 1.8, 1.5]}}, "backward": {"rev-vdW-DF2_zero_point_change_to_the_top_eV": -0.01, "rev-vdW-DF2_prefactor_over_the_top_at_300_°C_per_s": "5.0e+12", "log10_rate_constant_per_s": {"rev-vdW-DF2": [5.1, 6.5, 7.4], "r²SCAN+rVV10": [5.1, 6.5, 7.4], "optB88-vdW": [4.7, 6.1, 7.1], "RPBE": [4.5, 6.0, 7.0], "range": [0.6, 0.5, 0.4], "range_without_RPBE": [0.4, 0.4, 0.3]}}}, "in_rev-vdW-DF2": {"apart": {"cyclo[C(CHCH3)CH(O)CHCHCH]*": "C to 1 Rh (×5); O to 1 Rh", "cyclo[C(CHCH2)CH(O)CHCHCH]*": "C to 1 Rh (×6); O to 1 Rh", "H*": "H to 2 Rh"}, "along_the_path": {"before": {"eV_against_the_top_on_the_structures_mesh": -0.04, "parting_C1–H2_Å": 1.2, "bonded": "C to 1 Rh (×6); H to 1 Rh; O to 2 Rh"}, "top": {"eV_against_the_top_on_the_structures_mesh": 0.0, "parting_C1–H2_Å": 1.4, "bonded": "C to 1 Rh (×6); H to 1 Rh; O to 2 Rh"}, "after": {"eV_against_the_top_on_the_structures_mesh": -0.61, "parting_C1–H2_Å": 2.67, "bonded": "C to 1 Rh (×5); H to 3 Rh; O to 2 Rh"}}, "at_the_top": {"bonds_to_the_slab_Å": {"C1–Rh(s)": [2.25], "H2–Rh(s)": [1.7], "C5–Rh(s)": [2.28], "C7–Rh(s)": [2.07], "C8–Rh(s)": [2.24], "C10–Rh(s)": [2.23], "C12–Rh(s)": [2.12], "O16–Rh(s)": [2.06, 2.17]}, "own_bonds_Å": {"C1–H2": 1.4, "C1–C5": 1.46, "C5–C7": 1.46, "C7–C8": 1.45, "C8–C10": 1.47, "C10–C12": 1.43, "C7–C14": 1.55, "C12–C14": 1.53, "C14–O16": 1.43}, "bader_charge_e": -0.62, "bader_charges_e": {"C1": -0.07, "C5": -0.07, "C7": -0.08, "C8": -0.13, "C10": -0.1, "C12": -0.09, "C14": 0.51, "O16": -0.94}, "work_function_eV": {"clean": 5.37, "with_it": 4.3}, "d_band_centre_of_the_bonded_atoms_when_clean_eV": -1.69, "largest_move_of_a_slab_atom_Å": 0.3, "wavenumbers_cm-1": "595i 103 123 142 218 262 288 314 321 366 384 442 494 534 557 594 634 703 742 769 813 854 891 907 916 950 973 1034 1041 1089 1121 1164 1167 1201 1243 1278 1314 1351 1370 1419 1651 2837 2939 2983 3020 3027 3069 3075", "structure_Å": "C1 0.00 0.00 2.47; H2 0.69 -0.65 1.45; H3 -0.38 -0.86 3.03; H4 0.95 0.37 2.89; C5 -0.99 1.02 2.15; H6 -2.04 0.78 2.37; C7 -0.69 2.44 2.03; C8 0.65 2.99 1.91; H9 1.56 2.44 2.22; C10 0.58 4.46 2.02; H11 1.43 5.05 2.38; C12 -0.79 4.84 2.20; H13 -1.08 5.76 2.71; C14 -1.66 3.60 2.39; H15 -1.96 3.51 3.45; O16 -2.88 3.67 1.65; Rh(s) -0.46 -0.19 0.28; Rh(s) -0.38 2.48 -0.01; Rh(s) -0.38 5.20 0.15; Rh(s) -3.09 5.16 0.09; Rh(s) -3.12 2.41 0.03"}}, "run_times": ["a search for a fragment's poses with the learned potential PET-MAD (96 atoms): 913 s on 16 vCPUs (AMD EPYC).", "a search for a step's saddles with the learned potential PET-MAD (96 atoms): 650 s on 16 vCPUs (Intel Xeon).", "rev-vdW-DF2 search for a saddle and its ends in our DFT code, with the learned potential PET-MAD choosing the steps, 2 runs (96 atoms): 672 to 814 s each on 16 vCPUs (AMD EPYC).", "rev-vdW-DF2 relaxation of a slab in our DFT code (80 atoms): 67 s on 16 vCPUs (Intel Xeon).", "rev-vdW-DF2 single point on a slab in our DFT code, with a search for lower electronic states, 3 runs (80 to 96 atoms): 36 to 509 s each on 16 vCPUs (AMD EPYC).", "r²SCAN+rVV10 single point on a slab in our DFT code, with a search for lower electronic states, 2 runs (80 to 96 atoms): 157 to 400 s each on 16 vCPUs (AMD EPYC, Intel Xeon).", "optB88-vdW single point on a slab in our DFT code, with a search for lower electronic states, 2 runs (80 to 96 atoms): 129 to 202 s each on 16 vCPUs (Intel Xeon).", "RPBE single point on a slab in our DFT code, with a search for lower electronic states, 2 runs (80 to 96 atoms): 47 to 153 s each on 16 vCPUs (AMD EPYC, Intel Xeon).", "searches for saddles and their ends with a learned potential, and not DFT (96 atoms): 23 s on one shared H100.", "rev-vdW-DF2 force constants of an adsorbate by finite differences in our DFT code, 3 runs (96 atoms): 785 to 1,126 s each on 16 vCPUs (AMD EPYC, Intel Xeon)."]}